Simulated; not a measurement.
{"formula": "Zr5CuSb3", "space_group": "P6_3/mcm", "property": "electric field gradients and quadrupole couplings", "method": {"name": "r²SCAN", "program": "dft", "known_error": "In our tests on 74 crystals, 83 quadrupole couplings of various elements lay typically 10% from the measured ones, and within 25% four times in five, though small ones can be far off."}, "notes": ["Spin–orbit coupling is left out, which can move the gradients at and beside Sb. In our tests it moved some heavy elements' by next to nothing, and Bi's in Bi₂Se₃ by over half."], "caution": "Some of these results are doubtful; see the notes after them.", "structure": {"cell": {"a": 8.611, "c": 5.823}, "sites": [["Zr", "4d", "1/3", "2/3", 0], ["Zr", "6g", 0.2627, 0, 0.25], ["Cu", "2b", 0, 0, 0], ["Sb", "6g", 0.6145, 0, 0.25]], "relaxed_in": "r²SCAN", "starting_structure": "a calculated one from the Materials Project"}, "values": {"sites": null}, "ground_state": {"method": "r²SCAN", "program": "dft", "energy_above_hull_meV_per_atom": 0, "magnetic_order": "none"}, "notes_on_the_results": {"notes": ["The gradients are for atoms at rest. Vzz is the tensor's principal value of largest size, in 10²¹ V/m², and η its asymmetry. C_Q is the size of eQVzz/h, for ⁶³Cu, which has spin 3/2 and Q = −220 mb (Stone, IAEA, INDC(NDS)-0833, 2021). A site's number counts its element's sites in the structure's order. None is given as a value, since a gradient at Cu didn't settle.", "The gradient at Cu didn't settle, since its Vzz of about +0.11 changes by 0.22 on a coarser mesh of k-points.", "Vzz at other sites: Zr1 −1.53, Zr2 −2.60, Sb +5.62 (with η = 0.86, so of unsure sign).", "At another element's site that isn't called unsure, a coarser mesh of k-points may change the gradient by up to a quarter, or by 0.04 × 10²¹ V/m² where it is small."]}, "run_times": {"this_property": ["r²SCAN single point with electric field gradients, 2 runs (18 atoms): 13 s (324 k-points) and 18 s (704 k-points) on 16 vCPUs (AMD EPYC)."]}}